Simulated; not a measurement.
{"material": "amorphous SiO₂/largely crystalline HfO₂ with an oxide layer of 75% Te and 25% Dy", "family": "dipole layers between amorphous silica and largely crystalline hafnia", "design": {"dopant": "Te", "codopant": "Dy", "share": 25}, "added_cations_1e14_per_cm2": {"Dy": 1.81, "Te": 5.44}, "method": "Learned potentials made this structure. NEP89 quenched the two films, and PET-MAD relaxed them, and then, with every mass set to 25 u, melted the middle of the stack at 5000 K, held it at 3200 K for 4.5 ps, cooled it to 1400 K in 9 ps and then to 100 K, and relaxed it. r²SCAN in our DFT code at 500 eV (PAW, Γ point, dipole correction) then relaxed it for up to 12 steps, towards 0.12 eV/Å. Atoms tagged 0 stayed where the potentials put them, and those tagged 2 moved as one body. The undoped stacks' and crystalline oxides' values were calculated beforehand in our DFT code, with the same PAW files. A threshold shift is the vacuum step of a blank, which is the same stack with a layer of HfO₂, less this stack's. The learned potential is poor for open 4f shells, so it melted Y in place of Dy, and only the DFT relaxation tells the two apart. There Dy is trivalent, with its 4f electrons held in the core, so their levels are left out of the gap.", "check_against_measurements": "This method missed its check: for six elements, differences between mean shifts were 0.32 V off, where 0.25 was allowed and predicting no change gives 0.44. That supports a large change's direction, and not its size. The other quantities are unchecked. Measured with Dy alone, in other stacks: about −0.25 V from a 1 nm cap, of which an unknown share reached the interface (Van Elshocht et al., Journal of Vacuum Science and Technology B 27, 209, 2009). No measured shift was compared for Te.", "limits": "There is no silicon channel, gate metal or fixed charge, and the layer was put at the interface by hand. The potentials have no explicit long-range electrostatics. PET-MAD's energies favour large dipoles more than r²SCAN's do, so it probably exaggerates differences between layers. The slab's free faces can set its gap. The melt's height is fixed by an assumed volume for each oxide, which the added thickness mostly repeats.", "note": "This is one small glass. Its step scatters from glass to glass by 0.6 to 1.2 V, depending on the layer, so only the mean of many is a prediction. A state's shares are as our DFT code divides it among the atoms, and another division would give other shares.", "caution": "Some of these results are doubtful; see the notes after them.", "zero_of_the_shifts": "The blank only adds HfO₂ to HfO₂, which should shift nothing, yet its vacuum step lies 0.26 ± 0.05 V from that of the stack with no layer, for an unknown cause. So the zero of these shifts is unsure by about that much, and those from the blank were mostly more negative than the measured ones.", "threshold_shift_of_all_cells_V": {"mean": -0.775, "standard_error": 0.076, "cells": 127, "mean_from_the_stack_with_no_layer": -0.503}, "r2SCAN": {"vacuum_step_hafnia_less_silica_eV": -1.15, "slab_gap_eV": 3.549, "highest_filled_state_shares": {"Si": 0.01, "O": 0.81, "Hf": 0.02, "Te": 0.15, "Dy": 0.0}, "lowest_empty_state_shares": {"Si": 0.01, "O": 0.45, "Hf": 0.12, "Te": 0.42, "Dy": 0.0}, "threshold_shift_V": -0.702, "largest_force_left_eV_per_angstrom": 0.093, "dopants": {"Dy": {"effective_coordination_number": 6.25, "oxygen_bond_angstrom": 2.299, "share_of_its_oxygens_on_Si": 0.43, "share_of_its_oxygens_on_Hf": 0.5}, "Te": {"effective_coordination_number": 3.29, "oxygen_bond_angstrom": 1.93, "share_of_its_oxygens_on_Si": 0.33, "share_of_its_oxygens_on_Hf": 0.57}}, "Si_O_Si_bridges": 42, "oxygens_on_one_Si": 12, "O_O_bonds": 0}, "structure_from_the_learned_potentials": {"cell_angstrom": [10.5, 10.5, 30.0], "elements": "Si Si Si O O O O O Si O O O O O O O O O Si O Si O O O Si O O O O O Si O Si O O Si Si O Si Si Si O O O Si O O O Si O O Si O Si Si O O O O O O O O Si O O O Si Si O Si Si Hf O O Hf Hf O Hf O O O O O O Hf O Hf O Hf Hf O O Hf Hf O O O O Hf O O Hf O O O O Hf Hf Hf O Hf O O O O O Hf O O O O O Hf O Hf Hf O Hf O O O Hf O Hf O O O O O Hf O O O Te O O O O Dy O Te O O Te Te Dy Te O O O Te O O O O O", "tags": "10100011001001011011010010101011010110001111011001101101000110010101100012212221222112122222121212221112112111221111212111212122111122222121112111111111111111111111111", "positions_angstrom": [[6.386, 7.448, 11.123], [5.356, 6.507, 5.973], [5.236, 2.483, 9.193], [4.18, 5.397, 5.812], [1.628, 4.806, 5.741], [1.114, 8.47, 7.908], [4.815, 4.112, 9.355], [5.388, 1.844, 13.547], [8.049, 5.33, 6.185], [6.78, 2.412, 8.638], [1.318, 2.07, 13.436], [6.089, 2.103, 6.121], [2.906, 4.525, 8.037], [3.337, 0.865, 12.323], [0.042, 10.028, 6.109], [8.78, 5.29, 12.493], [6.819, 1.236, 15.861], [6.75, 5.894, 5.38], [3.596, 5.315, 9.224], [0.084, 9.56, 18.568], [1.043, 8.726, 6.315], [5.544, 7.993, 9.859], [2.514, 9.02, 5.756], [9.442, 9.755, 8.441], [0.345, 0.992, 9.685], [4.476, 9.098, 7.66], [5.396, 7.446, 12.396], [7.927, 3.803, 6.694], [1.032, 10.184, 12.62], [8.487, 1.21, 6.89], [8.1, 4.887, 11.118], [1.452, 1.643, 10.699], [0.017, 8.71, 9.065], [0.911, 8.253, 14.518], [3.513, 2.834, 6.1], [1.771, 1.094, 12.206], [8.59, 2.056, 11.506], [0.571, 7.324, 5.655], [4.574, 1.642, 6.473], [4.758, 7.742, 8.494], [4.899, 1.152, 12.131], [9.419, 1.561, 10.19], [5.108, 1.914, 10.716], [5.561, 10.185, 12.067], [0.358, 5.767, 6.094], [7.606, 3.31, 11.149], [0.65, 9.852, 10.06], [5.62, 6.753, 7.556], [9.351, 6.058, 8.62], [3.008, 5.464, 10.723], [9.009, 4.968, 9.746], [4.083, 9.208, 6.079], [6.881, 5.952, 10.81], [2.586, 6.164, 12.127], [9.804, 0.37, 7.313], [9.787, 7.373, 9.527], [4.896, 7.964, 5.354], [0.142, 5.61, 7.715], [4.504, 1.344, 8.077], [7.893, 0.684, 12.039], [1.082, 5.855, 12.572], [0.369, 1.413, 8.017], [4.37, 0.25, 5.655], [5.334, 1.541, 15.18], [9.456, 5.36, 5.359], [3.686, 5.785, 13.266], [3.315, 7.041, 8.66], [4.856, 6.801, 13.759], [7.107, 9.824, 12.405], [8.207, 6.273, 7.506], [3.06, 4.377, 6.413], [7.349, 2.369, 7.102], [10.153, 5.427, 16.947], [9.918, 5.183, 24.59], [6.422, 7.99, 24.645], [8.026, 0.092, 20.449], [1.172, 9.141, 24.214], [9.92, 10.432, 24.591], [8.169, 3.89, 24.219], [2.454, 7.849, 12.062], [1.17, 7.671, 22.823], [1.169, 5.146, 22.632], [2.919, 5.183, 24.585], [2.866, 6.332, 20.798], [9.511, 2.579, 12.704], [2.92, 1.307, 23.115], [6.618, 4.7, 16.896], [8.172, 9.14, 24.218], [6.417, 2.74, 24.646], [6.419, 1.304, 23.12], [1.17, 3.891, 24.213], [8.168, 2.419, 22.832], [6.503, 3.956, 20.027], [2.921, 6.557, 23.115], [6.699, 7.687, 19.109], [4.679, 10.396, 22.633], [6.193, 9.386, 20.032], [2.921, 7.993, 24.641], [4.676, 5.147, 22.634], [4.671, 3.89, 24.216], [4.671, 1.346, 18.941], [4.273, 3.968, 18.712], [1.258, 10.322, 20.272], [8.171, 7.67, 22.829], [2.916, 3.859, 20.836], [10.066, 7.457, 17.146], [8.169, 5.143, 22.635], [0.378, 9.286, 16.627], [10.01, 7.611, 19.246], [2.961, 2.479, 19.311], [4.673, 7.671, 22.827], [9.918, 1.304, 23.118], [2.9, 1.111, 21.005], [1.062, 0.447, 15.611], [0.738, 5.927, 18.809], [6.08, 6.14, 14.572], [8.169, 10.394, 22.636], [8.11, 5.04, 20.504], [6.42, 5.181, 24.592], [7.265, 9.383, 13.942], [9.705, 3.599, 20.421], [8.463, 8.683, 19.942], [1.169, 10.396, 22.631], [7.194, 9.755, 15.875], [9.923, 7.992, 24.641], [4.761, 0.154, 20.505], [4.674, 9.141, 24.216], [1.168, 2.42, 22.824], [1.059, 4.813, 20.477], [4.752, 2.674, 16.095], [8.019, 1.496, 18.958], [9.923, 6.226, 21.002], [6.422, 6.554, 23.119], [4.671, 2.421, 22.826], [9.92, 6.555, 23.117], [6.421, 10.431, 24.594], [2.922, 10.433, 24.584], [9.091, 9.986, 16.092], [2.918, 2.743, 24.639], [9.082, 3.862, 17.876], [4.73, 5.002, 20.367], [6.434, 1.178, 21.098], [9.921, 2.742, 24.643], [9.971, 0.735, 20.864], [0.647, 8.239, 12.678], [4.276, 7.912, 14.791], [7.536, 8.559, 11.459], [2.521, 8.974, 16.618], [4.79, 6.797, 19.184], [10.348, 4.436, 13.782], [3.406, 9.192, 20.029], [2.878, 7.544, 19.275], [8.258, 6.314, 18.935], [6.508, 6.352, 20.987], [9.871, 2.411, 18.775], [3.138, 9.462, 14.934], [6.093, 2.825, 17.983], [7.068, 4.599, 15.126], [4.762, 10.469, 15.434], [1.209, 3.462, 18.924], [1.186, 8.235, 20.264], [10.233, 1.239, 14.418], [1.788, 0.928, 18.77], [0.894, 5.098, 15.625], [8.763, 5.424, 15.331], [6.692, 8.497, 17.32], [9.89, 2.769, 15.379]]}, "structure_after_r2SCAN": {"cell_angstrom": [10.5, 10.5, 30.0], "elements": "Si Si Si O O O O O Si O O O O O O O O O Si O Si O O O Si O O O O O Si O Si O O Si Si O Si Si Si O O O Si O O O Si O O Si O Si Si O O O O O O O O Si O O O Si Si O Si Si Hf O O Hf Hf O Hf O O O O O O Hf O Hf O Hf Hf O O Hf Hf O O O O Hf O O Hf O O O O Hf Hf Hf O Hf O O O O O Hf O O O O O Hf O Hf Hf O Hf O O O Hf O Hf O O O O O Hf O O O Te O O O O Dy O Te O O Te Te Dy Te O O O Te O O O O O", "tags": "10100011001001011011010010101011010110001111011001101101000110010101100012212221222112122222121212221112112111221111212111212122111122222121112111111111111111111111111", "positions_angstrom": [[6.457, 7.441, 11.067], [5.356, 6.507, 5.973], [5.239, 2.497, 9.165], [4.18, 5.397, 5.812], [1.628, 4.806, 5.741], [1.114, 8.47, 7.908], [4.856, 4.127, 9.285], [5.597, 1.835, 13.457], [8.049, 5.33, 6.185], [6.78, 2.412, 8.638], [1.386, 2.148, 13.298], [6.089, 2.103, 6.121], [2.906, 4.525, 8.037], [3.46, 0.887, 12.361], [0.042, 10.028, 6.109], [8.852, 5.299, 12.44], [7.038, 1.235, 15.769], [6.75, 5.894, 5.38], [3.635, 5.321, 9.195], [0.274, 9.555, 18.418], [1.043, 8.726, 6.315], [5.555, 7.979, 9.846], [2.514, 9.02, 5.756], [9.442, 9.755, 8.441], [0.424, 1.002, 9.669], [4.476, 9.098, 7.66], [5.516, 7.476, 12.371], [7.927, 3.803, 6.694], [1.168, 10.217, 12.559], [8.487, 1.21, 6.89], [8.141, 4.877, 11.089], [1.617, 1.609, 10.608], [0.017, 8.71, 9.065], [1.051, 8.282, 14.424], [3.513, 2.834, 6.1], [1.905, 1.121, 12.144], [8.658, 2.081, 11.495], [0.571, 7.324, 5.655], [4.574, 1.642, 6.473], [4.758, 7.742, 8.494], [5.012, 1.156, 12.08], [9.548, 1.643, 10.205], [5.126, 1.949, 10.686], [5.665, 10.188, 11.968], [0.358, 5.767, 6.094], [7.641, 3.305, 11.134], [0.661, 9.85, 10.054], [5.62, 6.753, 7.556], [9.351, 6.058, 8.62], [3.126, 5.461, 10.717], [9.045, 4.938, 9.719], [4.083, 9.208, 6.079], [6.923, 5.936, 10.767], [2.711, 6.199, 12.099], [9.804, 0.37, 7.313], [9.788, 7.371, 9.521], [4.896, 7.964, 5.354], [0.142, 5.61, 7.715], [4.504, 1.344, 8.077], [8.012, 0.664, 11.952], [1.19, 5.904, 12.487], [0.369, 1.413, 8.017], [4.37, 0.25, 5.655], [5.553, 1.538, 15.084], [9.456, 5.36, 5.359], [3.799, 5.808, 13.242], [3.315, 7.041, 8.66], [5.012, 6.776, 13.72], [7.212, 9.811, 12.284], [8.207, 6.273, 7.506], [3.06, 4.377, 6.413], [7.349, 2.369, 7.102], [10.385, 5.403, 16.794], [10.25, 5.095, 24.319], [6.753, 7.902, 24.374], [8.353, -0.002, 20.2], [1.504, 9.053, 23.943], [10.252, 10.344, 24.32], [8.501, 3.802, 23.948], [2.595, 7.881, 12.02], [1.502, 7.583, 22.553], [1.5, 5.058, 22.361], [3.251, 5.095, 24.315], [3.176, 6.253, 20.518], [9.523, 2.622, 12.719], [3.252, 1.219, 22.845], [6.878, 4.67, 16.748], [8.504, 9.052, 23.948], [6.749, 2.652, 24.375], [6.751, 1.216, 22.85], [1.501, 3.803, 23.943], [8.499, 2.331, 22.561], [6.823, 3.865, 19.821], [3.253, 6.469, 22.845], [7.015, 7.593, 18.893], [5.01, 10.308, 22.362], [6.522, 9.357, 19.682], [3.253, 7.905, 24.37], [5.007, 5.059, 22.363], [5.002, 3.802, 23.945], [4.997, 1.277, 18.675], [4.609, 3.91, 18.474], [1.583, 10.261, 20.024], [8.502, 7.582, 22.559], [3.244, 3.77, 20.573], [10.388, 7.443, 16.969], [8.501, 5.055, 22.365], [0.59, 9.311, 16.48], [10.315, 7.559, 19.054], [3.282, 2.407, 19.017], [5.004, 7.583, 22.557], [10.25, 1.216, 22.848], [3.228, 1.047, 20.73], [1.255, 0.493, 15.474], [1.046, 5.86, 18.576], [6.259, 6.086, 14.459], [8.501, 10.306, 22.365], [8.452, 4.944, 20.224], [6.751, 5.093, 24.322], [7.409, 9.346, 13.808], [10.056, 3.491, 20.233], [8.752, 8.555, 19.797], [1.5, 10.308, 22.361], [7.398, 9.73, 15.728], [10.255, 7.904, 24.371], [5.087, 0.084, 20.234], [5.005, 9.053, 23.946], [1.5, 2.332, 22.554], [1.392, 4.725, 20.224], [4.963, 2.676, 15.977], [8.339, 1.417, 18.712], [10.249, 6.146, 20.744], [6.753, 6.466, 22.849], [5.002, 2.333, 22.555], [10.251, 6.467, 22.846], [6.752, 10.343, 24.324], [3.253, 10.345, 24.313], [9.29, 9.953, 15.928], [3.25, 2.655, 24.369], [9.303, 3.85, 17.804], [5.049, 4.922, 20.118], [6.765, 1.086, 20.832], [10.252, 2.654, 24.372], [10.299, 0.696, 20.612], [0.79, 8.292, 12.601], [4.494, 7.886, 14.793], [7.622, 8.556, 11.321], [2.74, 9.014, 16.512], [5.103, 6.728, 18.953], [10.499, 4.452, 13.668], [3.748, 9.111, 19.745], [3.207, 7.47, 18.998], [8.597, 6.254, 18.67], [6.854, 6.273, 20.714], [10.16, 2.348, 18.56], [3.391, 9.443, 14.838], [6.44, 2.758, 17.802], [7.294, 4.582, 14.981], [4.987, 10.458, 15.327], [1.516, 3.387, 18.662], [1.539, 8.176, 19.982], [10.378, 1.274, 14.364], [2.116, 0.832, 18.501], [1.113, 5.089, 15.462], [8.968, 5.434, 15.197], [6.988, 8.383, 17.087], [10.076, 2.79, 15.35]]}, "notes_on_the_results": {"known_limit": "Where our DFT code holds a lanthanide's 4f shell in the core, it uses pslibrary's PAW files with an added f projector. That projector was set by agreement with VASP, so a repeat in VASP isn't wholly independent. "}, "run_times": ["melt and quench of 2 cells with the learned potential PET-MAD, 64 runs (167 atoms): 2,079 to 9,464 s each on 4 vCPUs (AMD EPYC, Intel Xeon).", "r²SCAN relaxation in our DFT code, 127 runs (167 atoms): 166 to 764 s each on 16 vCPUs (AMD EPYC, Intel Xeon).", "HSE06 single point in our DFT code, 4 runs (167 atoms): 463 to 773 s each on 16 vCPUs (AMD EPYC)."]}